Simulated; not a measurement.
{"formula": "KSi2P3", "space_group": "C2/c", "property": "a calculation that gave no result", "of": "a U for most anions' p and metals' d shells, and the gap", "method": {"name": "ACBN0, starting from the crystal as relaxed in r²SCAN", "program": "Octopus 16.4", "in_general": "ACBN0 gives most anions' p shells and most metals' filled or filling d shells a U, from their Hartree–Fock energy, self-consistently in PBEsol without spin–orbit coupling. Its orbitals aren't orthogonalised, which can change gaps by 1 eV. A magnet starts from its ground state's order, and its orbitals' states aren't searched. On 67 crystals, four magnetic, our tests missed measured gaps by 0.5 eV on average, and by up to 2.4. Our own scripts read the gaps from them."}, "notes": ["Its times may leave out other runs that it had begun."], "structure": {"cell": {"a": 10.17, "b": 10.169, "c": 21.15, "beta": 96.91}, "sites": [["K", "8f", 0.0791, 0.1877, 0.0678], ["K", "8f", 0.1703, 0.4371, 0.432], ["Si", "4e", 0, 0.0605, 0.25], ["Si", "4e", 0, 0.5643, 0.25], ["Si", "8f", 0.0311, 0.1876, 0.874], ["Si", "8f", 0.2191, 0.4376, 0.6265], ["Si", "8f", 0.2481, 0.1876, 0.75], ["P", "8f", 0.0786, 0.3129, 0.5637], ["P", "8f", 0.1019, 0.4306, 0.185], ["P", "8f", 0.1155, 0.0554, 0.6838], ["P", "8f", 0.1345, 0.1942, 0.3151], ["P", "8f", 0.1487, 0.3197, 0.8162], ["P", "8f", 0.1719, 0.0624, 0.9364]], "relaxed_in": "r²SCAN", "starting_structure": "a measured one from the Crystallography Open Database"}, "notes_on_the_results": {"notes": ["The calculation was stopped at our limit on time or memory, which doesn't show that ACBN0 fails here."]}, "run_times": {"this_calculation": ["Octopus, PBEsol ACBN0 self-consistent DFT+U ground state, unfinished (48 atoms, 2×2×2 k-mesh, 60×42×126 real-space grid): 24 min on 32 vCPUs (Intel Xeon)."]}}